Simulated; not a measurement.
{"formula": "Al2VS4", "space_group": "C2/m", "property": "refractive index and optical absorption", "method": {"name": "r²SCAN by independent particles, moved to HSE06's gap, without excitons, local fields, phonons or spin–orbit coupling", "program": "dft", "known_error": "We have no test on magnets, and in our tests on 54 other crystals with direct gaps over 1.2 eV, it missed the refractive index measured below the gap by 3% on average."}, "notes": ["In a magnet one shift for all transitions is crude, and those within an ion's own shell, which colour many such crystals, are missing.", "HSE06 can open a false gap in a magnetic chalcogenide, pnictide or intermetallic compound of V, Cr, Fe, Co or Ni that is really a metal, or make a real gap far too wide: in one of our tests three times the measured one.", "The onsets share the error of HSE06's gap. In our tests on 44 magnetic insulators of 3d metals, HSE06 missed the measured gap, mostly an edge of absorption, by 0.7 eV on average, and was usually too wide.", "The remaining notes are on the crystal's structure and ground state.", "r²SCAN can choose the wrong magnetic order, or give one to a crystal that really has none."], "caution": "The crystal's structure or ground state is in some doubt; see the notes after the results.", "structure": {"cell": {"a": 12.781, "b": 3.494, "c": 6.019, "beta": 116.02}, "sites": [["Al", "4i", 0.2664, 0, 0.2846], ["V", "2a", 0, 0, 0], ["S", "4i", 0.1273, 0, 0.4543], ["S", "4i", 0.3604, 0, 0.0177]], "relaxed_in": "r²SCAN", "starting_structure": "a calculated one from the Alexandria database"}, "values": {"refractive_index_at_long_wavelengths": 2.49, "electronic_permittivity": 6.21, "refractive_index_at_589_nm": 2.61, "refractive_index_at_589_nm_by_polarisation": {"at 6° from c": 2.55, "at 49° from a": 2.63, "at 39° from b": 2.64}, "birefringence_at_long_wavelengths": 0.063, "birefringence_at_589_nm": 0.083, "abbe_number": 17, "onset_of_direct_absorption_at_1_per_μm_eV": 3.21, "onset_above_band_gap_eV": 0.52, "onset_of_direct_absorption_at_10_per_μm_eV": 3.59, "direct_absorption_at_589_nm_per_μm": 0, "efficiency_of_an_ideal_solar_cell_0.5_μm_thick_by_direct_absorption_percent": 2.5}, "ground_state": {"method": "r²SCAN", "program": "dft", "energy_above_hull_meV_per_atom": 20, "magnetic_order": "antiferromagnetic"}, "notes_on_the_results": {"notes": ["Every transition is moved up by 1.23 eV, which makes the least direct gap 3.05 eV, as in HSE06. The band gap in HSE06 is 2.69 eV, and without phonons nothing is absorbed between the two.", "The transition across r²SCAN's least direct gap is forbidden or nearly so: its Kane energy 2|p|²/m is under 0.01 eV. The first transition at that point whose mean Kane energy is 1 eV or more lies 2.66 eV higher.", "Some polarisation reaches 1 per μm at 3.15 eV, and at 3.30 eV all of them do, a spread of 0.15 eV. The first polarisation lies at 41° from b and the last at 40° from c, 85° apart.", "Up to 10 eV, the mean ε₂, smoothed by 0.1 eV, has peaks of 2.9 at 4.4 eV and 10 at 8.6 eV.", "Sunlight (AM1.5G) offers 4.1 mA/cm² above the band gap of 2.69 eV, of which a film 500 nm thick on a mirror, with no reflection at its front, absorbs 1.1 by direct transitions. With only the radiative loss of a perfect absorber with that gap, a film's efficiency would be 2.5%. With so indirect a gap a real film also absorbs with a phonon's help, as silicon does, and could be far more efficient.", "The remaining notes are on the crystal's structure and ground state.", "Without a U, the gap in r²SCAN of a compound with moments on an open d shell can be several times too narrow."]}, "run_times": {"this_property": ["HSE06 single point with band energies (14 atoms, 36 k-points, bands at 11 k-points, spin-polarised): 28 s on 16 vCPUs (AMD EPYC).", "r²SCAN single point with independent-particle optics (14 atoms, 180 k-points, 102 bands, k·p interpolation between the k-points, spin-polarised): 41 s on 16 vCPUs (AMD EPYC).", "r²SCAN single point with independent-particle optics (14 atoms, 180 k-points, 1 k-point for the optics, 32 empty bands, spin-polarised): 25 s on 16 vCPUs (AMD EPYC).", "Together these used 25 vCPU-minutes."]}}